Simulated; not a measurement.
{"formula": "RbTlTeCl6", "space_group": "P-31c", "property": "electric field gradients and quadrupole couplings", "method": {"name": "r²SCAN+rVV10", "program": "dft", "known_error": "In our tests on 74 crystals, 83 quadrupole couplings of various elements lay typically 10% from the measured ones, and within 25% four times in five, though small ones can be far off."}, "notes": ["The gradients are for atoms at rest. Vzz is the tensor's principal value of largest size. A coupling is the size of eQVzz/h, for the isotope's tabulated quadrupole moment Q (Stone, IAEA, INDC(NDS)-0833, 2021).", "Spin–orbit coupling is left out, which can move the gradients at and beside Tl and Te. In our tests it moved some heavy elements' by next to nothing, and Bi's in Bi₂Se₃ by over half.", "We haven't compared a gradient at Tl with measurement, so the known error doesn't cover it.", "The remaining notes are on the crystal's structure and ground state.", "Without spin–orbit coupling, the gap in r²SCAN+rVV10 of a halide of Tl or Pb is typically about 10% too narrow.", "With spin–orbit coupling a gap in r²SCAN+rVV10 is usually too narrow, so it needn't be nearer the real one than the gap without."], "structure": {"cell": {"a": 7.832, "c": 11.205}, "sites": [["Rb", "2c", "1/3", "2/3", 0.25], ["Tl", "2b", 0, 0, 0], ["Te", "2d", "2/3", "1/3", 0.25], ["Cl", "12i", 0.0695, 0.3949, 0.6199]], "relaxed_in": "r²SCAN+rVV10", "starting_structure": "a calculated one from the Alexandria database"}, "values": {"sites": {"Rb": {"Vzz_1e21_V_per_m2": 2.74, "asymmetry": 0.0, "isotope": "87Rb", "quadrupole_coupling_size_MHz": 8.85, "highest_NQR_line_MHz": 4.43}, "Tl": {"Vzz_1e21_V_per_m2": 7.43, "asymmetry": 0.0}, "Te": {"Vzz_1e21_V_per_m2": 0.25, "asymmetry": 0.0}, "Cl": {"Vzz_1e21_V_per_m2": 17.3, "asymmetry": 0.15, "Vzz_axis": "towards a neighbouring Te", "isotope": "35Cl", "quadrupole_coupling_size_MHz": 34.3, "highest_NQR_line_MHz": 17.2}}}, "ground_state": {"method": "r²SCAN+rVV10", "program": "dft", "energy_above_hull_meV_per_atom": 73, "magnetic_order": "none"}, "notes_on_the_results": {"notes": ["Among the atoms of Cl, Vzz lies along 6 different directions.", "By Löwdin's projections, Cl's p orbital along the axis of Vzz holds 1.60 electrons, and the two across it 1.93 each on average. These counts move charge from anions to cations, so they compare only between sites with like neighbours, and to about 0.03 electron. In our tests such counts followed large changes of a gradient, but not always those of about 10%."]}, "run_times": {"this_property": ["r²SCAN+rVV10 single point with electric field gradients (18 atoms, 81 k-points): 6 s on 16 vCPUs (AMD EPYC).", "r²SCAN+rVV10 single point (18 atoms, 81 k-points): 16 s on 16 vCPUs (Intel Xeon).", "Together these used 5.9 vCPU-minutes."]}}